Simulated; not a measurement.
{"formula": "TiCr6Mn2", "space_group": "C2/m", "property": "altermagnetism and spin splitting", "method": {"name": "r²SCAN", "program": "dft", "known_error": "Its classing of a given order agreed with a second analysis for all 137 antiferromagnets in our tests, so it is as sure as the calculated order and structure."}, "notes": ["The remaining notes are on the crystal's structure and ground state.", "r²SCAN puts the magnetic metals Cr, Fe and Co too low in energy beside many of their compounds, so one that has been made can seem unstable, most of all where that element is among its competing phases.", "r²SCAN can give a metal moments that are too large, or that the real one lacks, and can choose the wrong order.", "r²SCAN's large moments on Cr made several metals' volumes over 5% too large in our tests."], "structure": {"cell": {"a": 9.502, "b": 2.983, "c": 9.054, "beta": 108.84}, "sites": [["Ti", "2a", 0, 0, 0], ["Cr", "4i", 0.0015, 0, 0.6647], ["Cr", "4i", 0.333, 0, 0.114], ["Cr", "4i", 0.3344, 0, 0.4469], ["Mn", "4i", 0.3308, 0, 0.7749]], "relaxed_in": "r²SCAN", "starting_structure": "a calculated one from the Alexandria database"}, "values": {"is_altermagnet": false, "largest_spin_moment_within_a_sphere_μB": 3.07}, "ground_state": {"method": "r²SCAN", "program": "dft", "energy_above_hull_meV_per_atom": 56, "magnetic_order": "antiferromagnetic"}, "notes_on_the_results": {"notes": ["In the calculated order, spins are opposed in all of the Cr1–Cr3 pairs at 2.57 Å and in all of the Cr2–Mn pairs at 2.58 Å. An element's sites are numbered as they come in the structure. The real crystal's pattern can be another.", "It isn't an altermagnet, since a translation takes one spin's atoms to the other's, which makes the two spins' bands the same at every k-point. None of the orders that were searched is one."]}}